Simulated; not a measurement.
{"formula": "La2Ag4Zn3In", "space_group": "P-4m2", "property": "Bader charges", "method": {"name": "r²SCAN, with Bader's analysis of the density", "program": "our DFT code", "known_error": "In our tests on over 100 crystals, our DFT code's and VASP's mean charges of an element differed by 0.01 e in the median, and by about 0.3 e at most, in perchlorates, where our DFT code's match a calculation with all the electrons."}, "notes": ["Sites are numbered by element in the order of the structure's list, and are given only where an element's atoms differ by 0.05 e or more.", "A Bader charge is not an oxidation state: in a salt it's usually smaller, and in an alloy it also counts how the atoms share the space.", "Our own script averages the atoms' charges, and gives any maximum of the density on a bond between two like atoms of a non-metal or metalloid to those atoms.", "Electrons between the atoms, as in an electride, count as an atom's unless the density has a maximum there."], "values": {"mean_charges_e": {"La": 1.57, "Ag": -0.7, "Zn": -0.12, "In": 0.02}, "charges_of_unlike_sites_e": {"Ag1": -0.54, "Ag2": -0.54, "Ag3": -0.86, "Zn1": -0.06, "Zn2": -0.15}, "mean_basin_volumes_Å3": {"La": 24.0, "Ag": 23.3, "Zn": 17.9, "In": 23.0}}, "structure": {"cell": {"a": 4.357, "c": 11.478}, "sites": [["La", "2g", 0, 0.5, 0.2435], ["Ag", "1a", 0, 0, 0], ["Ag", "1b", 0.5, 0.5, 0], ["Ag", "2g", 0, 0.5, 0.6466], ["Zn", "1c", 0.5, 0.5, 0.5], ["Zn", "2g", 0, 0.5, 0.8706], ["In", "1d", 0, 0, 0.5]], "relaxed_in": "r²SCAN", "starting_structure": "a calculated one from the Alexandria database"}, "ground_state": {"method": "r²SCAN", "program": "our DFT code", "energy_above_hull_meV_per_atom": 62, "magnetic_order": "none"}, "run_times": {"this_property": ["Our DFT code, r²SCAN single point with Bader charges (10 atoms, 384 k-points): 29 s on 4 vCPUs (AMD EPYC)."]}}